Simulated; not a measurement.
{"material": "amorphous Hf₅₆Y₄₄ oxide", "family": "amorphous high-κ oxides", "design": {"base": "Hf", "second": "Y", "second_percent": 44, "third": null, "third_percent": 0, "fourth": null, "fourth_percent": 0, "nitrogen": 0}, "nominal_atomic_percent": {"Hf": 20.14, "O": 64.03, "Y": 15.83}, "method": "One cell of this glass, which learned potentials quenched from the melt and DFT then relaxed. One cell's values scatter about the glass's. Springs kept the hot anions from pairing. So fast a quench leaves more disorder than a real glass has, and the composition may really crystallise or unmix. VASP then calculated the cells in r²SCAN+rVV10 at one k-point, without spin. A cell counts as relaxed if no force is over 0.15 eV/Å. A learned potential proposes how the ions follow a strain or a field, and directions in which it slides are pinned. That can leave one cell's modulus a fifth too high. The moduli are Voigt's averages, an upper bound. Neighbours are counted within 1.32 times the cation's usual distance to its three nearest anions, and their means are over the cations. The mean bond length averages each kind of bond's median. The formation energy is from the elements' crystals and molecules, whose runs had their own cutoff and k-meshes, with no correction. The electrons' responses are plain r²SCAN's. The spectrum is of independent electrons on a finer mesh, with the empty bands raised by HSE06's shift. Tauc's line is fitted where α is 30,000 to 200,000 per cm, and no gap is given where it ends well below the cells' lowest transitions. The index is at 633 nm, from ε∞ in a finite field, with that spectrum's dispersion.", "check_against_measurements": {"summary": "Against measurements on dense films and bulk glasses of oxides and oxynitrides, this method's mean error, and its root-mean-square error in a change, were: density 1% low and 5% (45 cases); Young's modulus 18% low and 21% (29 cases); index 1% high and 3% (34 cases); dielectric constant κ 3% low and 37% (76 cases); Tauc gap 13% low and 23% (31 cases, and 1 with no value). Over amorphous materials of all sorts, they were 1% high and 2% for 50 bond lengths, and 1% high and 13% for 53 coordination numbers. No formation energy or thermal conductivity was compared.", "properties": {"density": {"bar": "met", "least_change_taken_as_resolved": "12%"}, "Young's modulus": {"bar": "missed, with an error in a change of 21% (23% among films), against a bar of 11% and 64% for predicting no change", "least_change_taken_as_resolved": "26%"}, "refractive index": {"bar": "missed, with an error in a change of 4.1% among films, against a bar of 3.5% and 19% for predicting no change", "least_change_taken_as_resolved": "7%"}, "dielectric constant κ": {"bar": "missed, with an error in a change of 37% (45% among films), against a bar of 15% and 90% for predicting no change", "least_change_taken_as_resolved": "57%"}, "Tauc gap": {"bar": "missed, with an error in a change of 23%, against a bar of 9% and 39% for predicting no change", "least_change_taken_as_resolved": "26%"}, "mean bond length": {"bar": "missed, with an error in a change of 2.7% among films, against a bar of 2% and 22% for predicting no change", "least_change_taken_as_resolved": "4%"}, "mean coordination number": {"bar": "missed, with an error in a change of 13% (15% among films), against a bar of 10% and 69% for predicting no change", "least_change_taken_as_resolved": "17%"}}}, "atoms_in_the_cell": {"Hf": 21, "O": 66, "Y": 16}, "density_g_per_cm3": 7.955, "youngs_modulus_gpa": 143.204, "mean_coordination": 6.703, "mean_bond_length_angstrom": 2.197, "formation_energy_ev_per_atom": -3.8, "bulk_modulus_gpa": 131.646, "shear_modulus_gpa": 54.297, "failures": [], "structure_from_the_learned_potential": {"cubic_cell_side_angstrom": 10.916, "positions_angstrom": {"Hf": [[9.229, 4.486, 9.261], [0.684, 4.626, 3.523], [2.12, 7.302, 2.691], [1.599, 4.215, 0.396], [8.85, 3.715, 5.502], [7.721, 9.642, 9.999], [3.729, 9.655, 4.07], [0.114, 9.855, 5.027], [3.889, 3.77, 5.049], [1.021, 1.926, 5.415], [1.472, 10.059, 8.307], [7.78, 9.591, 3.072], [10.427, 1.759, 10.662], [0.738, 4.821, 6.962], [3.309, 1.621, 10.225], [9.328, 6.807, 4.235], [9.947, 7.036, 0.83], [4.586, 4.44, 1.828], [7.034, 9.126, 6.422], [4.555, 8.892, 8.393], [3.878, 1.122, 6.908]], "O": [[3.378, 9.243, 9.941], [10.352, 5.773, 8.207], [6.118, 6.003, 1.743], [0.822, 8.423, 9.183], [3.01, 0.431, 8.611], [8.214, 4.349, 7.398], [8.482, 5.58, 10.814], [0.091, 0.571, 9.125], [1.638, 1.019, 0.411], [2.308, 5.264, 2.276], [4.713, 0.747, 0.453], [5.243, 2.552, 6.161], [0.66, 3.211, 1.839], [0.726, 6.016, 0.108], [6.125, 3.482, 0.996], [7.117, 9.83, 1.024], [10.205, 0.767, 5.445], [7.755, 7.477, 7.541], [0.507, 6.693, 3.678], [4.558, 5.094, 6.501], [2.011, 5.194, 5.37], [9.791, 5.36, 2.54], [8.933, 2.457, 9.155], [4.352, 0.339, 5.028], [2.337, 3.308, 9.605], [10.81, 2.988, 6.887], [3.952, 5.343, 10.818], [0.963, 0.776, 3.542], [2.674, 2.772, 6.592], [7.367, 10.458, 5.007], [8.78, 7.742, 2.344], [10.823, 3.722, 10.212], [4.668, 2.675, 3.366], [2.884, 8.842, 7.232], [4.675, 2.259, 8.712], [5.548, 10.35, 7.376], [2.158, 3.073, 4.105], [5.509, 9.132, 3.103], [10.087, 8.11, 5.565], [3.229, 10.413, 2.332], [10.278, 5.289, 5.464], [7.917, 2.013, 6.36], [5.415, 7.846, 6.184], [6.231, 4.67, 8.932], [6.052, 8.566, 9.917], [1.918, 0.267, 6.212], [3.327, 3.073, 0.975], [0.692, 8.169, 1.378], [7.923, 3.049, 3.814], [7.253, 0.655, 9.725], [8.326, 9.869, 7.951], [1.672, 9.13, 3.912], [7.485, 0.691, 2.78], [3.465, 7.708, 1.237], [8.829, 2.587, 1.05], [3.593, 7.578, 4.175], [4.641, 5.148, 3.771], [10.474, 3.082, 4.308], [10.841, 9.824, 7.099], [7.73, 5.483, 4.869], [7.606, 8.046, 4.556], [4.492, 6.889, 8.643], [2.157, 5.77, 8.047], [9.773, 10.005, 3.411], [9.98, 0.299, 1.021], [9.179, 8.245, 10.295]], "Y": [[5.784, 6.98, 3.76], [0.824, 10.25, 1.797], [3.268, 6.852, 6.327], [9.605, 1.498, 2.98], [6.441, 1.502, 4.594], [6.62, 5.823, 6.935], [2.396, 7.224, 10.139], [9.877, 7.984, 7.957], [2.796, 1.7, 2.517], [6.798, 2.512, 8.214], [4.751, 9.491, 0.897], [6.026, 6.25, 10.418], [3.93, 4.452, 8.628], [7.941, 4.381, 1.934], [9.508, 0.823, 7.509], [6.837, 1.395, 0.811]]}}, "structure_relaxed_by_dft": {"cubic_cell_side_angstrom": 10.913, "positions_angstrom": {"Hf": [[9.229, 4.479, 9.254], [0.693, 4.62, 3.515], [2.12, 7.303, 2.705], [1.582, 4.207, 0.399], [8.857, 3.712, 5.507], [7.741, 9.653, 10.02], [3.734, 9.646, 4.068], [0.114, 9.848, 5.02], [3.891, 3.762, 5.054], [1.032, 1.917, 5.395], [1.462, 10.067, 8.296], [7.781, 9.583, 3.076], [10.405, 1.75, 10.647], [0.745, 4.805, 6.959], [3.304, 1.632, 10.225], [9.326, 6.796, 4.236], [9.954, 7.021, 0.841], [4.569, 4.457, 1.824], [7.039, 9.127, 6.423], [4.559, 8.901, 8.381], [3.882, 1.111, 6.915]], "O": [[3.389, 9.241, 9.944], [10.351, 5.76, 8.203], [6.112, 6.009, 1.742], [0.837, 8.412, 9.163], [3.006, 0.432, 8.616], [8.21, 4.337, 7.396], [8.492, 5.579, 10.811], [0.079, 0.548, 9.122], [1.619, 1.032, 0.401], [2.304, 5.27, 2.265], [4.684, 0.765, 0.504], [5.245, 2.55, 6.18], [0.641, 3.205, 1.84], [0.723, 6.013, 0.105], [6.114, 3.488, 1.001], [7.11, 9.808, 1.037], [10.2, 0.768, 5.416], [7.769, 7.463, 7.518], [0.504, 6.689, 3.68], [4.56, 5.097, 6.495], [2.005, 5.184, 5.36], [9.796, 5.361, 2.532], [8.936, 2.445, 9.144], [4.301, 0.372, 4.997], [2.334, 3.315, 9.602], [10.798, 2.976, 6.873], [3.954, 5.344, 10.812], [0.981, 0.775, 3.542], [2.668, 2.776, 6.581], [7.361, 10.457, 5.006], [8.775, 7.735, 2.354], [10.818, 3.709, 10.204], [4.692, 2.686, 3.371], [2.884, 8.853, 7.218], [4.665, 2.267, 8.725], [5.52, 10.394, 7.348], [2.174, 3.069, 4.086], [5.518, 9.141, 3.125], [10.097, 8.098, 5.561], [3.211, 10.38, 2.324], [10.279, 5.285, 5.465], [7.918, 2.01, 6.352], [5.412, 7.874, 6.216], [6.235, 4.676, 8.932], [6.07, 8.58, 9.88], [1.9, 0.267, 6.236], [3.315, 3.079, 0.978], [0.698, 8.162, 1.385], [7.939, 3.047, 3.81], [7.224, 0.659, 9.74], [8.312, 9.867, 7.957], [1.678, 9.118, 3.924], [7.495, 0.689, 2.783], [3.48, 7.694, 1.251], [8.817, 2.586, 1.044], [3.604, 7.573, 4.183], [4.613, 5.158, 3.764], [10.487, 3.084, 4.31], [10.823, 9.826, 7.091], [7.73, 5.48, 4.863], [7.612, 8.048, 4.574], [4.484, 6.894, 8.644], [2.158, 5.774, 8.039], [9.781, 10.001, 3.398], [9.95, 0.281, 1.0], [9.188, 8.236, 10.301]], "Y": [[5.789, 6.97, 3.754], [0.814, 10.252, 1.79], [3.263, 6.854, 6.329], [9.609, 1.506, 2.979], [6.443, 1.509, 4.595], [6.623, 5.815, 6.935], [2.406, 7.22, 10.141], [9.878, 7.982, 7.959], [2.841, 1.673, 2.518], [6.791, 2.498, 8.216], [4.748, 9.488, 0.895], [6.027, 6.262, 10.414], [3.93, 4.46, 8.628], [7.937, 4.383, 1.929], [9.511, 0.825, 7.485], [6.825, 1.402, 0.831]]}}, "run_times": ["melt and quench on the learned potential PET-MAD-S 1.6 (with VASP's single points, to correct its pressure), 6 runs (100 to 103 atoms): 3,590 to 13,707 s each on 4 vCPUs (AMD EPYC, Intel Xeon).", "r²SCAN+rVV10 relaxation in VASP, 6 runs (100 to 103 atoms): 349 to 1,553 s each on 16 vCPUs (AMD EPYC, Intel Xeon).", "r²SCAN response to a field in VASP, 4 runs (100 to 103 atoms): 1,778 to 3,798 s each on 16 vCPUs (AMD EPYC).", "r²SCAN+rVV10 force constants in VASP, 4 runs (100 to 103 atoms): 570 to 1,374 s each on 16 vCPUs (AMD EPYC, Intel Xeon).", "r²SCAN+rVV10 elastic constants in VASP, 6 runs (100 to 103 atoms): 1,187 to 1,777 s each on 16 vCPUs (AMD EPYC, Intel Xeon).", "HSE06 levels in VASP, 4 runs (100 to 103 atoms): 174 to 510 s each on 16 vCPUs (AMD EPYC, Intel Xeon).", "r²SCAN optical spectrum in VASP, 4 runs (100 to 103 atoms): 530 to 1,240 s each on 16 vCPUs (AMD EPYC, Intel Xeon)."]}